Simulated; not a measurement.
{"formula": "NaLa5S8", "space_group": "I-4", "property": "spin–orbit splittings at the band edges", "method": {"name": "r²SCAN with spin–orbit coupling", "program": "dft", "known_error": "In our tests on 11 semiconductors with no atom heavier than tellurium, r²SCAN's split-off energies were typically 5% under the measured ones (in Carrier and Wei, arXiv:cond-mat/0403409), while its gaps are usually too narrow, and its spin splittings have had only one test against measurement (Sakano et al., arXiv:1205.3005)."}, "notes": ["The bands, and so the gap, were made self-consistent with spin–orbit coupling, with no atom moved.", "The remaining notes are on the crystal's structure and ground state.", "The gap in r²SCAN is typically 20 to 30% too narrow, by our tests."], "structure": {"cell": {"a": 8.756, "c": 8.751}, "sites": [["Na", "2a", 0, 0, 0], ["La", "2c", 0, 0.5, 0.25], ["La", "8g", 0.1315, 0.2521, 0.6295], ["S", "8g", 0.0728, 0.3255, 0.9507], ["S", "8g", 0.0749, 0.1812, 0.3117]], "relaxed_in": "r²SCAN", "starting_structure": "a calculated one from the Open Quantum Materials Database"}, "values": {"r²SCAN_gap_without_the_coupling_eV": 2.33, "r²SCAN_gap_with_the_coupling_eV": 2.28, "valence_top_at": "Γ", "conduction_bottom_at": "Γ", "valence_split_off_energy_eV": 0.16, "valence_spin_splitting_meV": 0, "valence_spin_splitting_coefficient_α_eV_Å": "under 0.05", "conduction_spin_splitting_meV": 0, "conduction_spin_splitting_coefficient_α_eV_Å": "under 0.05"}, "ground_state": {"method": "r²SCAN", "program": "dft", "energy_above_hull_meV_per_atom": 0, "magnetic_order": "none"}, "notes_on_the_results": {"notes": ["Without the coupling, the valence edge at Γ has three levels within 104 meV. With it, the second pair of levels there lies 52 meV lower than the first, and the third 210 meV lower. That fits one threefold level which the crystal field has split, with a split-off energy of 158 meV, though the levels' orbitals weren't examined.", "Without the coupling, the conduction edge isn't a threefold level that lies clear of the other bands, so it gets no split-off energy.", "Spins at the valence edge: the band's two branches lie within 1 meV of each other. Near Γ they have no splitting that is linear in k, or one with a coefficient under 0.05 eV Å.", "Spins at the conduction edge: the band's two branches lie within 1 meV of each other. Near Γ they have no splitting that is linear in k, or one with a coefficient under 0.05 eV Å. The fit gives about 0.010, which is too small to be resolved here."]}, "run_times": {"this_property": ["r²SCAN+SOC single point with band energies (14 atoms, 3×3×3 k-mesh, with a search for the band edges over many further k-points): 67 s on 16 vCPUs (Intel Xeon)."]}}